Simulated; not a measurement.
{"formula": "AgUF6", "space_group": "P4_2/mcm", "property": "magnetic ground state among collinear orders", "method": {"name": "r²SCAN+U (U = 1 eV on uranium)", "program": "dft", "known_error": "On oxides and halides of Ce and uranium we have tested it on only two measured magnets, which are too few to give its error."}, "notes": ["The moments are spins alone, and a site's is that within a sphere whose radius is about 0.4 of its atom's shortest bond.", "The values with spin–orbit coupling rest on a further run, with no atom moved and the spins started along c. All the others leave it out. A small change in an actinide's spin doesn't show that the coupling matters little.", "The moments on uranium are the spins alone, without the orbital moment, which opposes the spin and is usually as large or larger. The real moments on uranium, and their order, may be quite different, or they may vanish.", "In our tests on UO₂, CeO₂ and CeF₃, the gap in r²SCAN+U was about 1 to 3 eV too narrow (against the measured gaps in Chen and Kaltsoyannis, J. Phys. Chem. C 126, 11426, 2022; Lukens et al., Chemical Science, 2023; and Itoh et al., Journal of Luminescence, 2009).", "With spin–orbit coupling a gap in r²SCAN+U is usually too narrow, so it needn't be nearer the real one than the gap without."], "caution": "Some of these results are doubtful; see the notes after them.", "values": {"magnetic_order": "antiferromagnetic", "kind_of_order_is_decided_in_this_method": false, "net_moment_μB_per_formula_unit": 0.0, "site_moments_μB": {"U": [0.89, -0.89]}, "with_spin_orbit": {"sizes_of_spin_moments_μB": {"U": 0.82}}, "without_it_on_the_same_k_points": {"sizes_of_spin_moments_μB": {"U": 0.89}}, "list_of_orders": [{"order": "spins opposed in none of the U–U pairs at 4.54 Å and all at 5.30 Å", "energy_meV_per_magnetic_atom": -0.3}, {"order": "the ground state's order (spins opposed in all of the U–U pairs at 4.54 Å and none at 5.30 Å)", "energy_meV_per_magnetic_atom": -0.2}, {"order": "spins opposed in all of the U–U pairs at 4.54 Å and half at 5.30 Å", "energy_meV_per_magnetic_atom": -0.2}, {"order": "spins opposed in none of the U–U pairs at 4.54 Å and half at 5.30 Å", "energy_meV_per_magnetic_atom": -0.1}, {"order": "parallel spins", "energy_meV_per_magnetic_atom": 0}]}, "structure": {"cell": {"a": 5.303, "c": 9.08}, "sites": [["Ag", "2b", 0, 0, 0.25], ["U", "2c", 0.5, 0.5, 0], ["F", "4i", 0.222, 0.222, 0], ["F", "8o", 0.2956, 0.2956, 0.3436]], "relaxed_in": "r²SCAN+U (U = 1 eV on uranium)", "starting_structure": "a calculated one from the Materials Project"}, "ground_state": {"method": "r²SCAN+U", "program": "dft", "energy_above_hull_meV_per_atom": 0}, "notes_on_the_results": {"notes": ["By their coarse meshes of k-points, the list's energies can be several meV off.", "The lowest orders that were compared lie within 1 meV per magnetic atom of each other, so in this method the crystal would order only below about 10 K, if at all, unless other pairs of spins couple more strongly.", "The magnetic order is undecided, since the lowest states are too close to rank with confidence. One of them has a net moment of 1.0 μB per formula unit, and the values are for another. Spins are opposed in all of the U–U pairs at 4.54 Å and in none at 5.30 Å. The spins form alternating (001) layers, 4.5 Å apart.", "This is the lowest state found from ten collinear starts. The list's distances and energies, per U, are from rougher runs with fewer k-points, on the structure relaxed from parallel spins. With the full k-points, and relaxed only where that promised a gain, this state lies 0.2 meV per U below parallel spins. Relaxing this order promised next to no gain, so its structure is the one to which the parallel start relaxed. The order that is lowest in the list has no final run to set against this one, so the pattern of the opposed spins is in doubt. The gap depends on the order: in r²SCAN+U and on the same k-points, another state, with a net moment of 1.0 μB per formula unit, has a gap that is 0.12 eV narrower. The list leaves out further states, from −0.1 up.", "The electrons with a U may settle in several states, and this is the lowest that a search found in this cell."]}}